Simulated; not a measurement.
{"formula": "Ag2Mo2O7", "space_group": "P2_1/c", "property": "effective masses", "method": {"name": "r²SCAN without spin–orbit coupling or phonons, as the bare bands' conductivity masses, averaged over each edge's carriers at 300 K", "program": "The DFT code and BoltzTraP2 26.3.1"}, "notes": ["A carrier's mass is the harmonic mean over directions.", "The distance to the next band is the least at one k-point, among the states within 0.1 eV of the edge.", "Coordinates of k are in the reciprocal axes of the conventional cell.", "The remaining notes are on the crystal's structure and ground state.", "r²SCAN puts Cu's and Ag's filled d levels too high, so such a compound's gap is typically 0.8 to 1.5 eV too narrow, and can close."], "caution": "Some of these results are doubtful; see the notes after them.", "structure": {"cell": {"a": 6.1, "b": 13.152, "c": 7.904, "beta": 110.77}, "sites": [["Ag", "4e", 0.0374, 0.0931, 0.4046], ["Ag", "4e", 0.4245, 0.7284, 0.9721], ["Mo", "4e", 0.021, 0.1234, 0.8993], ["Mo", "4e", 0.4728, 0.0058, 0.1996], ["O", "4e", 0.0643, 0.6237, 0.8369], ["O", "4e", 0.1513, 0.0432, 0.1544], ["O", "4e", 0.1699, 0.2373, 0.9694], ["O", "4e", 0.2545, 0.6386, 0.5684], ["O", "4e", 0.3217, 0.0448, 0.9158], ["O", "4e", 0.3908, 0.6224, 0.2265], ["O", "4e", 0.439, 0.0705, 0.6089]], "relaxed_in": "r²SCAN", "starting_structure": "a calculated one from the Materials Project"}, "values": {"electron_mass_mₑ": 6.9, "electron_masses_by_direction_mₑ": {"along b": 4.8, "at 8° from a": 6.0, "at 8° from the normal to the ab plane": 18}, "electron_density_of_states_mass_mₑ": 13, "effective_density_of_conduction_states_at_300_K_per_cm3": 1.1e+21, "conduction_bottom_at": "zone-boundary point k = (0.5, 0.5, −0.5)", "distance_to_the_next_conduction_band_eV": 0.0, "hole_mass_mₑ": 2.9, "hole_masses_by_direction_mₑ": {"at 9° from a": 1.4, "at 9° from the normal to the ab plane": 5.9, "along b": 6.3}, "hole_density_of_states_mass_mₑ": 5.6, "effective_density_of_valence_states_at_300_K_per_cm3": 3.3e+20, "valence_top_at": "near k = (0.53, 0.12, −0.29)", "distance_to_the_next_valence_band_eV": 0.0}, "ground_state": {"method": "r²SCAN", "program": "dft", "energy_above_hull_meV_per_atom": 0, "magnetic_order": "none"}, "notes_on_the_results": {"notes": ["Two bands meet at the conduction bottom, to within 5 meV.", "HSE06 puts the conduction bottom near k = (0.2, 0, 0.06), so the electrons' masses may differ from these."], "on_the_method": {"known_error": "We have no test on bands as narrow as its electrons', whose masses depend strongly on the functional, and whose real carriers often hop as small polarons, while in our tests the holes' masses of nine semiconductors were 13% off HSE06's."}}, "run_times": {"this_property": ["r²SCAN single point with band energies, 7 runs (44 atoms, 20 k-points): from 11 s (bands at 2 k-points) to 2.6 min (bands at 320 k-points) on 16 vCPUs (AMD EPYC), summing to 8.2 min.", "BoltzTraP2, band interpolation and Boltzmann transport (44 atoms, 16 bands, 542 irreducible k-points): 23 s on 4 vCPUs (AMD EPYC).", "Together these used 2.2 vCPU-hours."]}}